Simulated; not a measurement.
{"formula": "Mg2GaAs", "space_group": "R-3m", "property": "orbital make-up of the electronic states", "method": {"name": "r²SCAN, with Löwdin's projections of the states", "program": "our DFT code", "known_error": "In our tests on 61 crystals, our DFT code and VASP agreed within 0.05 eV on a centre and 1 point on a share nine times in ten, but another choice of orbitals often changes a share by 10 to 60% of itself, and typically moves a centre by 0.1 eV, or by 0.3 for an early metal's d and 0.7 for a metal's p."}, "notes": ["Our DFT code projects the states on free atoms' orbitals, made orthogonal by Löwdin's method, and our own script averages over energy, so counts and shares are approximate.", "A shell's centre is the mean energy of the middle 80% of its filled states, over all its element's atoms, and its marks are the means around their 10% and 90% points. Its count includes its share of the bonds, so a formally empty shell has one too.", "Energies are from the Fermi level, and states are counted down to −17 eV. A shell may have gaps between its marks, so its centre is a mean and needn't be a level. Weight in a distant band can pull a mark far out, and the centre too.", "Densities of states are of both spins, and are converged to about 5%, except beside narrow peaks and in dips. Those at the Fermi level are averaged over about 0.1 eV, so beside a steep edge they take in its tail.", "The rest of the states lies in shells that aren't named, such as most elements' outer s, or in no orbital, as between the atoms. Most metals' empty p shells aren't projected on, so their neighbours' counts and shares take in part of that weight."], "structure": {"cell": {"a": 4.208, "c": 33.739}, "sites": [["Mg", "6c", 0, 0, 0.0985], ["Mg", "6c", 0, 0, 0.3052], ["Ga", "6c", 0, 0, 0.1786], ["As", "6c", 0, 0, 0.3875]], "relaxed_in": "r²SCAN", "starting_structure": "a calculated one from the Alexandria database"}, "values": {"filled_shells": {"Ga 4s": {"electrons_per_atom": 1.2, "centre_eV": -6.14, "lower_mark_eV": -8.8, "upper_mark_eV": -2.1}, "Ga 4p": {"electrons_per_atom": 2.5, "centre_eV": -2.57, "lower_mark_eV": null, "upper_mark_eV": -0.3}, "As 4s": {"electrons_per_atom": 1.8, "centre_eV": -11.62, "lower_mark_eV": -12.1, "upper_mark_eV": -8.9}, "As 4p": {"electrons_per_atom": 5.0, "centre_eV": -3.47, "lower_mark_eV": -5.3, "upper_mark_eV": -1.9}}, "states_at_the_fermi_level_per_eV_per_atom": 0.25, "mean_states_per_eV_per_atom_in_ranges_from_the_fermi_level": {"−1.5 to 0 eV": 0.21, "−0.3 to 0 eV": 0.25, "0 to 0.3 eV": 0.21, "0 to 1.5 eV": 0.19}, "shares_at_the_fermi_level_percent": {"Ga 4p": 71, "Ga 4s": 7, "As 4p": 5, "As 4s": 1, "the rest": 16}, "states_at_the_fermi_level_per_eV_per_atom_of_its_element": {"Ga 4s": 0.068, "Ga 4p": 0.72, "As 4s": 0.012, "As 4p": 0.055}}, "ground_state": {"method": "r²SCAN", "program": "our DFT code", "energy_above_hull_meV_per_atom": 92, "magnetic_order": "none"}, "notes_on_the_results": {"notes": ["Part of Ga 4p lies far down, among the s bands, which pull its lower mark down to −6.9 eV, so that isn't given as a value.", "Within 1.5 eV of the Fermi level the density of states, per eV and atom and averaged over about 0.1 eV, is highest (0.46) at the lower end of that range. Within 1.5 eV of the Fermi level it is lowest (0.11) at +0.95 eV."]}, "run_times": {"this_property": ["Our DFT code, r²SCAN single point with density of states (8 atoms, 10×10×10 k-mesh, 18×18×18 k-mesh for the density of states): 49 s on 16 vCPUs (Intel Xeon)."]}}